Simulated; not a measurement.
{"formula": "Mn2Sb3O5I3", "space_group": "P-1", "property": "orbital make-up of the electronic states", "method": {"name": "r²SCAN+U+rVV10 (U = 1.7 eV on Mn), with Löwdin's projections of the states", "program": "our DFT code", "known_error": "In our tests on eleven compounds of Cr to Ni, VASP's U, which acts on other orbitals than our DFT code's, gave the d states 1 to 9 points more of the valence edge, in one made the lowest empty state another band's, and moved the d states' centre up by up to 0.4 eV and the anion's p down by up to 0.6 in the five where those were compared, while another choice of orbitals often changes a share by 10 to 60% of itself."}, "notes": ["Our DFT code projects the states on free atoms' orbitals, made orthogonal by Löwdin's method, and our own script averages over energy, so counts and shares are approximate.", "A shell's centre is the mean energy of the middle 80% of its filled states, over all its element's atoms, and its marks are the means around their 10% and 90% points. Its count includes its share of the bonds, so a formally empty shell has one too.", "What a shell has below the lowest energy that is counted, as in the 2s bands of N, O and F, is left out, so its count can be short.", "Energies are from the valence-band top, and states are counted down to −12 eV, or −17 for Sb 5s. A shell may have gaps between its marks, so its centre is a mean and needn't be a level. Weight in a distant band can pull a mark far out, and the centre too.", "The U lowers the filled states of the shell that it acts on and raises the empty ones, so these figures depend on its size.", "The shares of the highest filled and the lowest empty state are means over any states that are degenerate with them. Those within 0.3 eV can differ, since a flatter band nearby can outweigh that state.", "The rest of the states lies in shells that aren't named, such as most elements' outer s, or in no orbital, as between the atoms. Most metals' empty p shells aren't projected on, so their neighbours' counts and shares take in part of that weight.", "These states are calculated without spin–orbit coupling, which would split I 5p and Sb 5p.", "The remaining notes are on the crystal's structure and ground state.", "In our tests on oxides of divalent Mn or Ni, the gap in r²SCAN with a U was mostly too narrow, by up to 1.8 eV.", "r²SCAN+U+rVV10 can choose the wrong magnetic order, or give one to a crystal that really has none."], "structure": {"cell": {"a": 6.406, "b": 9.617, "c": 10.262, "alpha": 95.89, "beta": 107.2, "gamma": 92.39}, "sites": [["Mn", "2i", 0.2192, 0.417, 0.5002], ["Mn", "2i", 0.2493, 0.708, 0.7589], ["Sb", "2i", 0.2118, 0.434, 0.166], ["Sb", "2i", 0.2663, 0.7319, 0.4126], ["Sb", "2i", 0.2736, 0.1397, 0.2873], ["O", "2i", 0.0864, 0.3128, 0.2829], ["O", "2i", 0.1511, 0.6291, 0.5378], ["O", "2i", 0.356, 0.5413, 0.3545], ["O", "2i", 0.416, 0.2451, 0.4738], ["O", "2i", 0.4167, 0.2759, 0.1968], ["I", "2i", 0.1926, 0.8044, 0.0317], ["I", "2i", 0.2513, 0.4088, 0.8034], ["I", "2i", 0.2629, 0.9874, 0.6686]], "relaxed_in": "r²SCAN+U+rVV10 (U = 1.7 eV on Mn)", "starting_structure": "a calculated one from the Materials Project"}, "values": {"filled_shells": {"Mn 3d": {"electrons_per_atom": 5.2, "centre_eV": -3.06, "lower_mark_eV": -5.0, "upper_mark_eV": -1.1}, "Sb 5s": {"electrons_per_atom": 1.6, "centre_eV": -7.19, "lower_mark_eV": -10.2, "upper_mark_eV": -1.5}, "Sb 5p": {"electrons_per_atom": 1.6, "centre_eV": -4.22, "lower_mark_eV": -6.3, "upper_mark_eV": -1.5}, "O 2p": {"electrons_per_atom": 5.1, "centre_eV": -4.28, "lower_mark_eV": -7.5, "upper_mark_eV": -1.8}, "I 5p": {"electrons_per_atom": 5.5, "centre_eV": -1.65, "lower_mark_eV": -3.6, "upper_mark_eV": -0.5}}, "shares_within_0.3_eV_of_the_valence_band_top_percent": {"I 5p": 38, "Mn 3d": 31, "O 2p": 24, "Sb 5p": 2, "Sb 5s": 2, "the rest": 3}, "shares_within_0.3_eV_of_the_conduction_band_bottom_percent": {"Sb 5p": 71, "I 5p": 8, "O 2p": 6, "Mn 3d": 1, "Sb 5s": 1, "the rest": 13}, "shares_of_the_highest_filled_state_percent": {"Mn 3d": 33, "I 5p": 31, "O 2p": 29, "Sb 5s": 2, "Sb 5p": 2, "the rest": 3}, "shares_of_the_lowest_empty_state_percent": {"Sb 5p": 73, "O 2p": 6, "I 5p": 6, "Mn 3d": 1, "Sb 5s": 1, "the rest": 13}}, "ground_state": {"method": "r²SCAN+U+rVV10", "program": "our DFT code", "energy_above_hull_meV_per_atom": 0, "magnetic_order": "antiferromagnetic"}, "run_times": {"this_property": ["Our DFT code, r²SCAN+U+rVV10 single point with density of states (26 atoms, 36 k-points, 324-point k-mesh for the density of states, spin-polarised): 11 min on 16 vCPUs (AMD EPYC)."]}}